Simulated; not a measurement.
{"step": "TiF4* → TiF3* + F*", "covered_by": "C2H5*, 9 in the cell, or 6.6 a nm²", "face": "γ-TiAl(110)", "about": "Part of a network of reactions for the thermal atomic layer deposition of TiAl on itself. The slab was cut from the crystal at rev-vdW-DF2's lattice (a = 2.808, c = 4.064 Å), and is 8.4 Å thick, with its lowest 57% of atoms held and Al outermost. Its indices are those of the usual four-atom cell, whose a is √2 times that one. In rev-vdW-DF2 it had the lowest surface energy, by only 1 to 3%, of 8 endings of 5 low-index faces that aren't polar, each in its smallest cell, at chemical potentials midway between those of the film's equilibria with its two neighbouring solids. In rev-vdW-DF2's tests of this slab with Cl, CO and an adatom, a finer k-mesh than the energies' moved an energy of adsorption by up to 0.02 eV (1.3%), a wider cell (where the site was the same) by 0.02 eV (1.4%), and more held layers by 0.09 eV (6.0%), where the percentages are of those energies' mean size. The film is taken to be this form of the crystal, though it may grow in another, or be amorphous. The clean slab has no moment in rev-vdW-DF2, but r²SCAN+rVV10 has a magnetic state that is 5 meV an atom lower, which isn't used.", "method": "Plane-wave PAW DFT in our DFT code. rev-vdW-DF2 made the structures and vibrations, from starts that learned potentials proposed, and r²SCAN+rVV10, optB88-vdW and RPBE are single points on those structures. optB88-vdW is close kin to rev-vdW-DF2, so their agreement shows little. RPBE has no dispersion, so it binds large fragments too weakly, to the slab and to each other. A star marks what is adsorbed. Energies are electronic, with no zero-point energy unless they say so. PET-MAD ran with D3 dispersion. The slab is Al48Ti36, with its lowest 48 atoms held, in a cell of 1.37 nm² by 27.5 Å, with a dipole correction. Its k-mesh is 2×2 shifted for structures and 3×3 for energies, which are extrapolated from a Gaussian smearing of 0.2 eV. Each energy had a search for lower electronic states. rev-vdW-DF2's also tested for a magnet, and the other methods have spin only where it found one. In a bond or a structure the slab's atoms are marked (s) and the layer's (l), and z is from the slab's highest atom under the layer alone. Atoms count as bonded within 1.22 times the sum of their covalent radii plus 0.1 Å, and hollows of different stacking aren't told apart. Wavenumbers are with the slab held still, so by the reduced mass the stretch of a bond to one of its atoms is too low, by up to about half where that atom is much the lighter. The layer is held still too, so the stretch of a heavy atom's bond to one of its light atoms can be several times too low. The layer's copies are spectators, and whatever the equation names is added to them. Every structure has that same count, which stay whole on the slab but are arranged anew, and its energy is taken against the layer alone, as its own search arranged it, which needn't be the lowest way. What is added can squeeze the spectators into the rest of a small cell, which can cost more than on a wide face at this coverage. Only a metal atom that is added, bare or in a complex, may bond to spectators, and not if one of its ligands is their like. Any other bond to one counts as another species, and so as another step. Whether such a layer would form, or last at a process's temperature, isn't tested here. Each reactant and product is at its lowest found, in a cell of its own with the whole layer. But TiF4* was sought by landing the free molecule, so a lower form may lie behind a barrier. A path may pass through such a form, and the values still count from the given one.", "the_layer_alone_in_rev-vdW-DF2": {"copies_by_their_bonds": {"C to 1 Al": 7, "C to 1 Al and 2 Ti; H to 1 Ti (×2)": 2}, "it_rebuilds_the_face": "It moves atoms of the slab by up to about 1.4 Å."}, "search": "The learned potential PET-MAD began 18 scans and 40 guesses with the bonds half made, tried tops in 112 further arrangements of the spectators, and refined the lowest. DFT tried 2 of its lowest paths, and a lower one may exist. Moves between sites, of the spectators too, are taken to be faster than the step.", "known_errors": ["Against 15 barriers of small molecules on Ru, Rh, Ir and NiAl, derived from measurements (three are those of functionals that match molecular beams, one of them RPBE), the mean absolute error was 0.41 eV (46% of the mean size) in rev-vdW-DF2, 0.50 (55%) in r²SCAN+rVV10, 0.35 (39%) in optB88-vdW and 0.16 (18%) in RPBE. On average rev-vdW-DF2 put the 7 from the gas 0.56 eV (77%) too low, the 5 splittings on the surface 0.29 eV (31%) too low and the 3 recombinations 0.28 eV (22%) too high. In rev-vdW-DF2, 29 differences between them of over 0.2 eV (0.87 on average) were 58% off, and 86% had the right sign. So rev-vdW-DF2 missed our pass mark (0.2 eV and 25%, with differences under 50% off and 85% right in sign). RPBE met it. Trends between faces are barely tested. No measured case had a halogen, a precursor or a large ligand, or was on Mo or a silicide.", "In all 26 whole reactions that were checked against tabulated enthalpies (of metal halides, carbonyls and RuO₄), all four methods put the way from the gaseous precursor to the film too far uphill, by a mean 1.6 to 1.9 eV a molecule (47% to 57% of the mean size). Their spread doesn't show this error, and how it's shared among the steps is unknown.", "That check is of clean faces. Among spectators only two values were checked, water's binding among O on Ru and CO's barrier to burning among O on Rh (with 0.44 of a layer, against the measured 0.5), and the mean absolute error was 0.18 eV (20% of the mean size) in rev-vdW-DF2, 0.33 (37%) in r²SCAN+rVV10, 0.18 (21%) in optB88-vdW and 0.27 (30%) in RPBE. These are too few for a pass.", "A lower arrangement may exist. A fragment that is no step's reactant has seldom had such a start.", "Of 161 random states and tops on covered faces, a search twice as long from another seed found one lower by over 0.1 eV for 29 (18%), by 1.12 eV at most, and only a higher one for 25. It found one for 1 of the 2 that had none.", "In 14 random cases with no spin in the narrower cells, VASP's r²SCAN+rVV10 gave the saddles' heights over their two ends within 0.008 eV of this program's on average (1.0% of their mean size), and 0.04 eV at worst."], "outcome": "The top is a saddle that was converged on DFT's forces, with a negative curvature along its mode. DFT relaxations from its two sides gave the structures before and after it. Those could stop at 0.05 eV/Å, so either may be a shelf and no true minimum.", "top_above_the_reactants_eV": {"covered": {"rev-vdW-DF2": 0.18, "r²SCAN+rVV10": 0.22, "optB88-vdW": 0.16, "RPBE": 0.05, "range": "0.17 eV, 111% of their mean size (0.06 eV without RPBE)"}, "clean": {"rev-vdW-DF2": 1.06, "r²SCAN+rVV10": 1.24, "optB88-vdW": 1.08, "RPBE": 1.0}}, "top_above_the_free_molecule_eV": {"covered": {"rev-vdW-DF2": 0.06, "r²SCAN+rVV10": -0.43, "optB88-vdW": -0.04, "RPBE": 1.64, "range": "2.07 eV, 382% of their mean size (0.49 eV without RPBE)", "signs": "differ"}, "clean": {"rev-vdW-DF2": -1.44, "r²SCAN+rVV10": -1.65, "optB88-vdW": -1.58, "RPBE": -0.49}}, "rise_of_the_top_from_the_clean_face_eV": {"rev-vdW-DF2": 1.5, "r²SCAN+rVV10": 1.22, "optB88-vdW": 1.54, "RPBE": 2.13, "range": "0.91 eV, 57% of their mean size (0.32 eV without RPBE)", "signs": "agree"}, "rates": {"about": "By transition-state theory, at kT/h over the highest in free energy of the top and the two sides, with no tunnelling, diffusion or count of equivalent paths. Where two fragments meet, a constant is per site, and is to be multiplied by both coverages. The adsorbate's atoms vibrate harmonically on a rigid slab, with imaginary modes and those under 50 cm⁻¹ raised to that, which understates the entropy of what is loosely bound. They leave out the layer's own vibrations and the entropy of its arrangements. The products apart have no energy here, so no rise to them is counted.", "°C": [200, 300, 400], "forward": {"rev-vdW-DF2_zero_point_change_to_the_top_eV": -0.01, "rev-vdW-DF2_prefactor_over_the_top_at_300_°C_per_s": "5.4e+12", "log10_rate_constant_per_s": {"rev-vdW-DF2": [10.9, 11.3, 11.5], "r²SCAN+rVV10": [10.5, 10.9, 11.2], "optB88-vdW": [11.1, 11.4, 11.6], "RPBE": [12.3, 12.4, 12.5], "range": [1.8, 1.5, 1.3], "range_without_RPBE": [0.6, 0.5, 0.4]}}, "from_the_gas": {"about": "Of an ideal gas that is trapped at every collision, and then either leaves or takes this step, on 15 sites a nm². It assumes a free way to where the path begins, which may be a ready hole in the layer, so the real chance may be orders of magnitude lower.", "collisions_per_site_and_s_at_10_Pa": [7300.0, 6600.0, 6100.0], "log10_chance_per_collision_if_the_way_in_is_free": {"rev-vdW-DF2": [-6.1, -5.8, -5.6], "r²SCAN+rVV10": [-1.0, -1.6, -2.0], "optB88-vdW": [-5.1, -5.0, -4.9], "RPBE": [-23.0, -19.8, -17.5], "range": [22.0, 18.2, 15.5], "range_without_RPBE": [5.1, 4.2, 3.6]}}}, "in_rev-vdW-DF2": {"apart": {"TiF4*": "Ti to 4 Al and 1 Ti; F to 1 Al (×3); Ti to a spectator's C"}, "along_the_path": {"before": {"eV_against_the_top_on_the_structures_mesh": -0.12, "parting_Ti1–F4_Å": 2.16, "bonded": "Ti to 4 Al and 1 Ti; F to 1 Al (×3); Ti to a spectator's C"}, "top": {"eV_against_the_top_on_the_structures_mesh": 0.0, "parting_Ti1–F4_Å": 2.8, "bonded": "Ti to 4 Al and 1 Ti; F to 1 Al (×3); Ti to a spectator's C"}, "after": {"eV_against_the_top_on_the_structures_mesh": -0.7, "parting_Ti1–F4_Å": 3.75, "bonded": "Ti to 4 Al and 1 Ti; F to 1 Al (×3); F to 2 Al and 1 Ti; Ti to a spectator's C (×2)"}}, "at_the_top": {"bonds_to_the_slab_Å": {"Ti1–Al(s)": [2.8, 2.89, 2.94, 3.04], "Ti1–Ti(s)": [2.95], "F2–Al(s)": [1.87], "F3–Al(s)": [1.81], "F4–Al(s)": [1.73]}, "own_bonds_Å": {"Ti1–F2": 2.05, "Ti1–F3": 2.04, "Ti1–F5": 1.82}, "bader_charge_e": -1.56, "bader_charges_e": {"Ti1": 1.71, "F2": -0.87, "F3": -0.87, "F4": -0.91, "F5": -0.63}, "work_function_eV": {"the_layer_alone": 4.17, "with_it": 4.21}, "wavenumbers_cm-1": "55i 106 157 172 176 187 190 204 236 311 352 403 445 526 617", "to_the_nearest_spectators_Å": ["Ti1–C(l) 2.26", "F3–H(l) 2.19", "F4–H(l) 2.23"], "structure_Å": "Ti1 0.00 0.00 0.85; F2 -1.58 1.30 0.98; F3 1.38 -1.50 1.00; F4 -2.20 -1.74 0.83; F5 -0.49 -0.60 2.50; Ti(s) -0.03 -0.07 -2.09; Al(s) 1.83 -1.55 -0.75; Al(s) -2.03 -1.47 -0.86; Al(s) 1.89 1.34 -0.71; Al(s) -2.07 1.24 -0.82; C(l) 1.78 1.16 1.61; H(l) 2.19 -2.64 2.69; H(l) -3.50 0.02 1.27"}}, "notes": ["In RPBE the reactant lies above the free molecule at this structure, so barriers and rates from that state mean little there."], "doubts": ["The barrier to getting through the layer from the gas has no estimate here, and may be what limits this step."], "notes_on_the_results": {"doubts": ["TiF4*, with the layer, moves an atom of the slab by about 1.81 Å, so it doesn't simply lie on the face as that was cut.", "The top, with the layer, moves an atom of the slab by about 1.75 Å, so it doesn't simply lie on the face as that was cut."]}, "run_times": ["a search for a fragment's layers with the learned potential PET-MAD (182 atoms): 8,131 s on 16 vCPUs (AMD EPYC).", "anneals by molecular dynamics, and relaxations with a learned potential, and not DFT (147 atoms): 135 s on one shared H100.", "relaxations with a learned potential, and not DFT (147 atoms): 2 s on one shared H100.", "rev-vdW-DF2 relaxation of a slab in our DFT code, 5 runs (147 atoms): 289 to 392 s each on 16 vCPUs (AMD EPYC).", "rev-vdW-DF2 single point on a slab in our DFT code, with a search for lower electronic states, 3 runs (147 to 152 atoms): 41 to 565 s each on 16 vCPUs (AMD EPYC, Intel Xeon).", "a search for a fragment's poses with the learned potential PET-MAD (89 atoms): 943 s on 16 vCPUs (AMD EPYC).", "a search for a step's saddles with the learned potential PET-MAD, 2 runs (89 to 152 atoms): 727 to 3,443 s each on 16 vCPUs (AMD EPYC, Intel Xeon).", "a search for a fragment's poses among spectators with the learned potential PET-MAD (152 atoms): 3,230 s on 16 vCPUs (AMD EPYC).", "rev-vdW-DF2 search for a saddle and its ends in our DFT code, with the learned potential PET-MAD choosing the steps (152 atoms): 2,312 s on 16 vCPUs (Intel Xeon).", "r²SCAN+rVV10 single point on a slab in our DFT code, with a search for lower electronic states, 2 runs (147 to 152 atoms): 240 to 832 s each on 16 vCPUs (AMD EPYC, Intel Xeon).", "optB88-vdW single point on a slab in our DFT code, with a search for lower electronic states, 2 runs (147 to 152 atoms): 72 s each on 16 vCPUs (AMD EPYC, Intel Xeon).", "RPBE single point on a slab in our DFT code, with a search for lower electronic states, 2 runs (147 to 152 atoms): 66 to 85 s each on 16 vCPUs (AMD EPYC, Intel Xeon).", "rev-vdW-DF2 force constants of an adsorbate by finite differences in our DFT code (152 atoms): 528 s on 16 vCPUs (AMD EPYC)."]}